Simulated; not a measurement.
{"formula": "Ag2HgGeSeS3", "space_group": "Cm", "property": "piezoelectric response", "method": {"name": "r²SCAN, from the Berry phases and stresses of strained cells, the Born charges and the vibrations at Γ, at 0 K", "program": "dft", "known_error": "In our tests of r²SCAN on three crystals like wurtzite, d₃₃ was 2 to 20% from the measured one, and a soft crystal's coefficients, or those whose electrons' and atoms' parts largely cancel, can be much further off."}, "notes": ["The coefficients are the independent ones of one domain, in Voigt's notation, with x along a and y in the plane of a and b. e is for a held strain, and d for a free crystal.", "The remaining notes are on the crystal's structure and ground state.", "The ground state's two gaps alone don't show whether spin–orbit coupling has inverted the bands.", "r²SCAN puts Cu's and Ag's filled d levels too high, so such a compound's gap is typically 0.6 to 1.1 eV too narrow, and can close."], "caution": "Some of these results are doubtful; see the notes after them.", "values": {"largest_longitudinal_e_C_per_m2": 0.4, "largest_longitudinal_d_pC_per_N": 10.6, "largest_shear_d_pC_per_N": 20.5, "size_of_hydrostatic_d_pC_per_N": null, "largest_longitudinal_g_mV_m_per_N": 78.4, "largest_thickness_coupling_k2_percent": 1.6, "largest_shear_thickness_coupling_k2_percent": 5.2, "largest_clamped_film_e31f_C_per_m2": 0.58, "largest_harvesting_figure_GPa": 2.6, "e_C_per_m2": {"e11": -0.07, "e12": 0.45, "e13": 0.24, "e15": 0.35, "e24": -0.41, "e26": 0.05, "e31": 0.19, "e32": -0.08, "e33": 0.04, "e35": 0.01}, "d_pC_per_N": {"d11": -4.7, "d12": 6.4, "d13": 2.5, "d15": 18.8, "d24": -19.3, "d26": 6.8, "d31": 3.2, "d32": -2.5, "d33": -0.3, "d35": 1.0}, "elastic_constants_GPa": {"C11": 89.7, "C12": 33.5, "C13": 50.6, "C22": 70.7, "C23": 43.0, "C33": 67.8, "C44": 21.4, "C55": 17.6, "C66": 8.9, "C15": 0.7, "C25": 2.4, "C35": 1.6, "C46": 0.4}}, "structure": {"cell": {"a": 8.126, "b": 7.98, "c": 7.122, "beta": 124.19}, "sites": [["Ag", "4b", 0, 0.2254, 0], ["Hg", "2a", 0.4699, 0, 0.4894], ["Ge", "2a", 0.9721, 0, 0.4809], ["Se", "2a", 0.3249, 0, 0.7403], ["S", "2a", 0.858, 0, 0.7019], ["S", "4b", 0.3693, 0.2762, 0.2513]], "relaxed_in": "r²SCAN", "starting_structure": "a calculated one from the Open Quantum Materials Database"}, "ground_state": {"method": "r²SCAN", "program": "dft", "energy_above_hull_meV_per_atom": 14, "magnetic_order": "none"}, "notes_on_the_results": {"notes": ["The longitudinal e is largest in size along (x, y, z) = (0.74, 0.00, 0.67), at +0.40 C/m². Of that, −0.71 comes from the electrons with the atoms held, and +1.11 from the atoms' shifts.", "A plate's most nearly longitudinal thickness vibration has a coupling k² of up to 1.6%, with the plate's normal along (x, y, z) = (−0.26, 0.83, 0.50). Along it, the static permittivity with the cell held is 15.4, and the stiffness against stretching is 73 GPa. A shear thickness vibration's k² is up to 5.2%, with the normal along (x, y, z) = (0.99, 0.00, 0.16). Its motion is along (x, y, z) = (−0.16, 0.00, 0.99), with an e of 0.37 C/m² in size and a stiffness at zero field of 17.5 GPa. The static permittivity along that normal is 16.1.", "In a film that its substrate holds in the plane, the transverse coefficient e₃₁,f, which is the charge on its faces for a stretch in the plane, is up to 0.58 C/m² in size, with the film's normal along (x, y, z) = (−0.93, 0.00, 0.38). With that normal, e₃₁,f is −0.58 C/m² for a stretch along (x, y, z) = (0.00, 1.00, 0.00), against −0.51 for one across that. Of the −0.58, +0.51 comes from the electrons with the atoms held, and −1.09 from the atoms' shifts. The harvesting figure e₃₁,f²/ε is up to 2.6 GPa, with the normal along (x, y, z) = (−0.91, 0.00, 0.42), where the film's relative permittivity is 14.8.", "In size, the largest longitudinal d is 10.6 pC/N, along (x, y, z) = (−0.89, 0.00, 0.45). The largest voltage coefficient g of a plate with electrodes on its faces, which is d over the free crystal's permittivity, both along its normal, is 78.4 mV m/N, along (x, y, z) = (−0.86, 0.00, 0.52). The largest shear coefficient of any cut is 20.5 pC/N in size, with the field along b, and the shear in a plane that contains the field. The hydrostatic coefficient is too unsure to count as a result, since a small error in the forces would change it by more than a quarter.", "Those oversensitive figures came out as follows: the hydrostatic coefficient 4.3 pC/N.", "The lowest vibration at Γ, at 19 cm⁻¹, is too near zero to tell whether the crystal would distort.", "Spin–orbit coupling may invert the bands, and these values, which leave it out, could then be far off."]}, "run_times": {"this_property": ["r²SCAN DFPT Γ-point phonons, permittivity and Born charges with their ground state (8 atoms, 200 k-points, 1,680-point non-uniform k-mesh for the field's response in a reduced basis): 34 min on 16 vCPUs (AMD EPYC).", "r²SCAN single point with Berry-phase polarisation, 9 runs (8 atoms, 8×8×8 k-mesh): 35 to 65 s each on 16 vCPUs (AMD EPYC), summing to 7.4 min.", "Together these used 11 vCPU-hours."]}}